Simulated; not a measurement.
{"molecule": "Sn(O2CH)", "what": "The cross section and rate for the ionisation of (formato)tin by electrons, with its polarisability, in the gas", "formula": "CHO2Sn", "ligands": {"O2CH": "formato"}, "about": "Each species is calculated as one molecule in vacuum, in its lowest form found. Molecules are chosen to fill series, and some have never been made.", "series": ["The ions of M(O2CH), in the gas", "The ions of SnX, in the gas"], "method": {"structure": "The lowest form found of the neutral, a doublet, from starts that the learned potential OrbMol-v2 proposed. It was relaxed in ωB97X-D3(BJ), in PySCF.", "cross_section": "The binary-encounter-Bethe (BEB) model of Kim and Rudd (Phys. Rev. A 50, 3954), a formula with no fitted constant, on the binding and kinetic energies of Hartree–Fock orbitals from PySCF 2.15.1. Those are in def2-TZVP. The level with the largest share (94%) of the orbital that ωB97X-D3(BJ)'s ion lacks is moved to ωB97M-V's vertical ionisation energy, as is any that lies above that, and the others keep Hartree–Fock's energies, which are often too deep. The rates depend strongly on those levels, so they're rougher than the peak. It's the total over all the ions that a collision gives, but leaves out excitation followed by autoionisation. Orbitals of like energies are listed together. Atoms beyond Ne have that basis uncontracted, and SBKJC core potentials, after Huo and Kim (Chem. Phys. Lett. 319, 576). Ionisation from those cores is left out.", "on_G₀W₀'s_levels": "The same sum, on ωB97X-D3(BJ)'s orbitals in that basis, with their binding energies from PySCF's G₀W₀ (density-fitted, by analytic continuation), and with no level moved. Each estimates a band of the photoelectron spectrum, without spin–orbit coupling, though beyond about 20 eV a real band often breaks up into satellites. Levels that DFT puts deeper than 40 eV only keep DFT's energies, and are marked so. A level's make-up is Löwdin's, in the free atoms' orbitals. Each spin has levels of its own, which only roughly stand for the ion's multiplets.", "dipole_and_polarisability": "ωB97M-V without its VV10 term, in PySCF, with all electrons in x2c-TZVPPall and diffuse functions. The polarisability is the electronic part alone, from the dipole in small static fields."}, "checks_against_measurements": ["On 13 measured peak cross sections of main-group molecules (etchants, CO2 and halides of Si, Ga, Ge and Sn), BEB on Hartree–Fock's levels is off by a mean of 1.54 Å² (20.6%), and it misses the limits that were set beforehand (20% in values, 50% in their differences, and 85% of those with the right sign). Its mean signed error is -9.8%, and its largest is 3.71 Å². Its differences between related molecules are 38% off, and 10 of the 11 that are clearly not zero have the right sign. On those 13, BEB on G₀W₀'s levels is off by 22.7%, and misses the limits too. On 7 more (alcohols, oxides of nitrogen and C2H2), which are too few to judge, the two are off by 12.5% and 20.6%, or 16.1% and 19.5% with a rough value for SiMe4.", "The rates, and the cross sections away from the peak, aren't checked.", "On 240 measured photoelectron bands up to 20 eV, of 50 small closed-shell molecules with no metal (matched in order), G₀W₀ is off by a mean of 0.24 eV (1.6%) and at most 1.0 eV, which passes the limit of 3% that was set beforehand. On 58 measured first bands of closed shells, many with heavy atoms, G₀W₀ is off by a mean of 0.15 eV (1.3%) and at most 0.5 eV, which passes the limit of 3% that was set beforehand. Radicals' aren't checked.", "On 16 measured polarisabilities (of hydrides, halides, three metallocenes and OsO4), ωB97M-V is off by a mean of 0.31 Å³ (3.6%), which passes the limit of 6% that was set beforehand, as do its trends. It had no case like this one, so this counts as unchecked."], "vertical_ionisation_energy_eV": {"ωB97M-V": 6.97, "PBE0-D3(BJ)": 7.02, "r²SCAN-D4": 7.11, "B2GP-PLYP-D3(BJ)": 6.95, "CCSD(T)": 7.0}, "Hartree–Fock_orbitals_[binding_eV,kinetic_eV,electrons]": [[7.1, 9.7, 1, "moved to the ionisation energy"], [10.6, 24.0, 1], [11.6, 33.1, 1], [13.0, 61.4, 2], [13.5, 65.4, 2], [15.3, 36.3, 1], [16.1, 27.9, 1], [17.2, 46.4, 2], [18.4, 61.0, 2], [19.7, 57.0, 2], [23.2, 46.7, 2], [36.5, 77.5, 2], [39.8, 67.4, 2], [310.0, 436.1, 2], [559.9, 794.5, 4]], "BEB_cross_section_Å²": {"8 eV": 0.307, "10 eV": 0.866, "12 eV": 1.41, "15 eV": 2.36, "20 eV": 3.93, "30 eV": 6.27, "50 eV": 8.05, "70 eV": 8.4, "100 eV": 8.14, "200 eV": 6.5, "500 eV": 3.87, "1000 eV": 2.36}, "its_peak": {"eV": 72, "Å²": 8.4}, "BEB_rate_coefficient_for_Maxwellian_electrons_m³_per_s": {"kT = 2 eV": {"value": 9.2e-16, "with_the_methods'_highest_and_lowest_ionisation_energies": [8.4e-16, 9.3e-16]}, "kT = 3 eV": {"value": 4.3e-15, "with_the_methods'_highest_and_lowest_ionisation_energies": [4e-15, 4.3e-15]}, "kT = 5 eV": {"value": 1.8e-14, "with_the_methods'_highest_and_lowest_ionisation_energies": [1.7e-14, 1.8e-14]}, "kT = 10 eV": {"value": 7e-14, "with_the_methods'_highest_and_lowest_ionisation_energies": [6.9e-14, 7.1e-14]}}, "on_G₀W₀'s_levels": {"G₀W₀_levels_[binding_eV,kinetic_eV,electrons,make-up]": [[7.0, 10.1, 1, "95% Sn 5p"], [10.5, 33.9, 1, "38% Sn 5s, 35% O 2p"], [11.0, 39.2, 1, "44% O 2p, 28% Sn 5s"], [11.8, 65.5, 4, "98% O 2p"], [14.4, 28.4, 1, "51% Sn 5s, 27% O 2p"], [14.9, 23.5, 1, "61% Sn 5s"], [15.6, 46.0, 2, "60% O 2p, 36% C 2p"], [16.4, 62.1, 2, "73% O 2p"], [17.2, 60.5, 2, "60% O 2p"], [20.7, 44.4, 2, "25% O 2p, 23% C 2p"], [30.7, 78.9, 2, "68% O 2s, 27% C 2p"], [33.9, 67.7, 2, "54% O 2s, 24% C 2s"], [283.4, 435.5, 2, "99% C 1s", "DFT's"], [523.4, 793.8, 4, "100% O 1s", "DFT's"]], "BEB_cross_section_Å²": {"8 eV": 0.276, "10 eV": 0.82, "12 eV": 1.4, "15 eV": 2.52, "20 eV": 4.44, "30 eV": 7.05, "50 eV": 9.04, "70 eV": 9.41, "100 eV": 9.1, "200 eV": 7.24, "500 eV": 4.29, "1000 eV": 2.61}, "its_peak": {"eV": 70, "Å²": 9.41}, "BEB_rate_coefficient_for_Maxwellian_electrons_m³_per_s": {"kT = 2 eV": 9.1e-16, "kT = 3 eV": 4.4e-15, "kT = 5 eV": 1.9e-14, "kT = 10 eV": 7.8e-14}, "agreement": "Its first level, at 7.04 eV, is 1% above ωB97M-V's vertical ionisation energy without its spin–orbit shift. Its peak is 12% above that on Hartree–Fock's levels, and its rate at kT = 3 eV is 3% above theirs."}, "in_ωB97M-V": {"dipole_moment_D": 0.37, "mean_polarisability_Å³": 9.57}, "atoms_in_ωB97X-D3(BJ)_Å": "Sn 0.000 0.000 0.000; O 1.441 1.331 -1.105; C 0.914 2.354 -0.588; O -0.054 2.241 0.213; H 1.301 3.350 -0.837", "run_times": ["ωB97X-D3(BJ) relaxations of a neutral species, with its vibrations, and its single points in four functionals and with spin–orbit coupling, and its ions at that structure, its Hartree–Fock orbitals and its dipole in small fields, in PySCF (5 atoms): 473 s on 4 vCPUs (AMD EPYC).", "ωB97X-D3(BJ) single points of a neutral and its cation, with the neutral's Hartree–Fock orbitals and G0W0 levels, in PySCF (5 atoms): 44 s on 4 vCPUs (Intel Xeon)."]}